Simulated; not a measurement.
{"formula": "TlCoTiS3", "space_group": "P2_1/m", "property": "band gap", "method": {"name": "HSE06, without phonons or spin–orbit coupling, but for the values that name the coupling", "program": "dft", "known_error": "In our tests on 44 magnetic insulators of 3d metals, HSE06 missed the measured gap, mostly an edge of absorption, by 0.7 eV on average, and was usually too wide."}, "notes": ["HSE06's band edges were sought on its k-mesh, at points where the ground state's bands lie at or near their edges, and where its own levels pointed to a narrower gap. So a place that symmetry doesn't fix is usually taken from those bands, and is only rough.", "HSE06 can open a false gap in a magnetic chalcogenide, pnictide or intermetallic compound of V, Cr, Fe, Co or Ni that is really a metal, or make a real gap far too wide: in one of our tests three times the measured one.", "That is with the moments along c, and is only an estimate, since a magnet's band edges may be other states in the two methods.", "Coordinates of k are in the reciprocal axes of the conventional cell.", "The remaining notes are on the crystal's structure and ground state.", "A non-collinear magnetic order, of which none was calculated, may be lower.", "r²SCAN's large moments can open a gap in a chalcogenide or pnictide of Fe, Co or Ni that is really a metal, as FeSe is, though a real gap may also be over twice as wide.", "r²SCAN can choose the wrong magnetic order, or give one to a crystal that really has none."], "caution": "The crystal's structure or ground state is in some doubt; see the notes after the results.", "values": {"band_gap_eV": 1.04, "gap_type": "indirect", "valence_top_at": "zone-boundary point k = (0.5, 0, −0.5)", "conduction_bottom_at": "near k = (0.28, 0, 0.09)", "least_direct_gap_eV": 1.16, "least_direct_gap_at": "zone-boundary point k = (0.5, 0, −0.5)", "band_gap_with_spin_orbit_eV": 1.03}, "structure": {"cell": {"a": 7.868, "b": 3.532, "c": 9.889, "beta": 115.16}, "sites": [["Tl", "2e", 0.2946, 0.25, 0.2811], ["Co", "2e", 0.0687, 0.25, 0.6134], ["Ti", "2e", 0.7016, 0.25, 0.1637], ["S", "2e", 0.0906, 0.25, 0.8457], ["S", "2e", 0.5427, 0.25, 0.882], ["S", "2e", 0.7684, 0.25, 0.4236]], "relaxed_in": "r²SCAN", "starting_structure": "a calculated one from the Alexandria database"}, "ground_state": {"method": "r²SCAN", "program": "dft", "energy_above_hull_meV_per_atom": 0, "band_gap_eV": 0.5, "band_gap_with_spin_orbit_eV": 0.48, "magnetic_order": "antiferromagnetic"}, "notes_on_the_results": {"notes": ["The gap with spin–orbit coupling is HSE06's, less the 0.01 eV that the coupling takes from the gap in r²SCAN on this structure.", "The coupling changes the ground state's gap by at most a third, and on average narrows its direct gaps by under a third of the least one, so the bands are taken not to be inverted by it.", "The remaining notes are on the crystal's structure and ground state.", "The crystal's relaxation moved far from the starting structure."]}, "run_times": {"this_property": ["HSE06 single point with band energies (12 atoms, 36 k-points, bands at 7 k-points, spin-polarised): 76 s on 16 vCPUs (Intel Xeon)."]}}